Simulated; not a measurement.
{"formula": "Cs3TbTm2Se6", "space_group": "C2/m", "property": "effective masses", "method": {"name": "r²SCAN+rVV10 without spin–orbit coupling or phonons, as the bare bands' conductivity masses, averaged over each edge's carriers at 300 K", "program": "Our DFT code and BoltzTraP2 26.3.1", "known_error": "We have no test with 4f electrons in the core, and in our tests against HSE06 with spin–orbit coupling, r²SCAN's mean masses were 8% off for the electrons of 12 semiconductors and 13% off for the holes of nine, which were mostly too light."}, "notes": ["A carrier's mass is the harmonic mean over directions.", "The distance to the next band is the least at one k-point, among the states within 0.1 eV of the edge.", "Real 4f levels, which are left out, can lie within the gap, and then take the place of a band edge.", "Spin–orbit coupling splits a degenerate valence top, and can make the holes' density-of-states mass lighter.", "Coordinates of k are in the reciprocal axes of the conventional cell.", "The remaining notes are on the crystal's structure and ground state.", "Tb and Tm are calculated as trivalent, with their 4f electrons held in the core, so those moments and levels are left out. Their PAW files are pslibrary's, regenerated with an added f projector that was set by agreement with VASP.", "Tm's empty 4f level may really lie below the conduction band, and narrow the gap.", "The gap in r²SCAN+rVV10 is usually too narrow, unless a real 4f level lies inside it."], "values": {"electron_mass_mₑ": 0.45, "electron_masses_by_direction_mₑ": {"along a": 0.42, "along b": 0.42, "normal to the ab plane": 0.54}, "electron_density_of_states_mass_mₑ": 1.1, "effective_density_of_conduction_states_at_300_K_per_cm3": 3e+19, "conduction_bottom_at": "zone-boundary point k = (0.5, 0.5, −0.5)", "distance_to_the_next_conduction_band_eV": 0.51, "hole_mass_mₑ": 0.76, "hole_masses_by_direction_mₑ": {"along b": 0.54, "along a": 0.54, "normal to the ab plane": 4.1}, "hole_density_of_states_mass_mₑ": 1.5, "effective_density_of_valence_states_at_300_K_per_cm3": 4.5e+19, "valence_top_at": "Γ", "distance_to_the_next_valence_band_eV": 0.0}, "structure": {"cell": {"a": 7.227, "b": 12.518, "c": 8.647, "beta": 106.19}, "sites": [["Cs", "2a", 0, 0, 0], ["Cs", "4g", 0, 0.3346, 0], ["Tb", "2d", 0, 0.5, 0.5], ["Tm", "4h", 0, 0.1668, 0.5], ["Se", "4i", 0.2239, 0, 0.6849], ["Se", "8j", 0.2307, 0.3311, 0.6855]], "relaxed_in": "r²SCAN+rVV10", "starting_structure": "a calculated one from the Alexandria database"}, "ground_state": {"method": "r²SCAN+rVV10", "program": "our DFT code", "energy_above_hull_meV_per_atom": 2, "magnetic_order_without_4f_moments": "none"}, "notes_on_the_results": {"notes": ["Two bands meet at the valence top, to within 5 meV."]}, "run_times": {"this_property": ["Our DFT code, r²SCAN+rVV10 single point with band energies, 6 runs (12 atoms, 24 k-points): from 15 s (bands at 46 k-points) to 84 s (bands at 320 k-points) on 16 vCPUs (Intel Xeon), summing to 4.2 min.", "BoltzTraP2, band interpolation and Boltzmann transport (12 atoms, 6 bands, 603 irreducible k-points): 35 s on 4 vCPUs (AMD EPYC).", "Together these used 69 vCPU-minutes."]}}